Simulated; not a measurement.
{"material": "amorphous ZnSnO₃", "defect": "Ga in place of Zn", "method": "These results are calculated by density functional theory, in the hybrid HSE06 unless a key names another functional. The film is modelled by 6 periodic cells, with no surface, which were chosen from 8 for a low energy and a wide gap. First the learned potential PET-MAD-S 1.6 quenched them from the melt at about 60 K/ps, with springs to keep hot anions from pairing. r²SCAN then aged each by keeping whichever of over 100 local disturbances lowered it, and r²SCAN+rVV10 relaxed it to zero stress. Plain r²SCAN then relaxed its atoms once more. Each site is a random Zn atom of a cell. The film only relaxes about the defect, and isn't melted or annealed with it, so an impurity that was there during growth may be bonded otherwise. Our plane-wave PAW DFT code relaxed each charge at fixed volume and spin, first in r²SCAN (500 eV) from distorted starts and from the neighbouring charges' structures, and then in HSE06 (450 eV) from the best of those, at the k-point (¼, ¼, ¼), with Γ too for the band edges. Spin–orbit coupling and zero-point motion are left out. Charged cells have Kumagai and Oba's correction, and vertical levels that of Gake et al., both in our own code, with the film's dielectric constants from perturbation theory in r²SCAN, at Γ in one to three of its cells.", "known_error": "In our tests, mostly on vacancies, H and main-group guests in oxides and nitrides, a site's thermodynamic level in HSE06 moved by 0.05 eV in VASP at the same structures (root mean square), by 0.2 in a cell four times as large, and by 0.2 with 60% more starts, which moved a mean of six sites by 0.1. Most hardly moved, and a few by 1 eV or more. Those starts moved HSE06's vertical levels by 0.4 eV, and formation energies in both HSE06 and r²SCAN by 0.2, apart from two sites in Si₃N₄. Where we compared them, HSE06's gaps of such cells lay from about 1.5 eV under measured ones (SiO₂ and AlN) to about 1 over (Nb₂O₅), so whether a level near an edge is in a real film's gap isn't settled.", "check_against_measurements": "In HSE06, eleven vertical levels in amorphous oxides were 0.9 eV from measured absorption, photoemission and detrapping energies (root mean square), which misses our bar of 0.6, though an absorption also has the attraction that these leave out. The error in a change was 1.2 eV, against 2.1 for predicting none. HSE06's thermodynamic levels in two silicate glasses failed against redox potentials in melts: under 80% of pairs were in order, and changes were worse than predicting none. A melt compensates each charge and these cells don't, and the errors follow the defect's charge, by about 1 eV for each unit.", "definitions": "A level is the Fermi level at which two relaxed charges are equal in energy, whatever barrier lies between them. A vertical level keeps the atoms of its first charge, and has no attraction between electron and hole. Each method's edges are its own highest filled and lowest empty levels of the same cell with nothing added. They can be tail states, and they and the film's own traps can lie on the miscoordinated atoms that a fast quench leaves. U is the level at which a charge gains an electron less that at which it loses one. It is given only at sites where every carrier is on or beside the defect, and the spin on the Ga changes in both steps with no bond between anions made or broken, so its mean needn't be the difference of the mean levels. A carrier counts as spread if under about half of it lies in a sphere of 15 atoms' volume. So small a cell can't hold a shallow, hydrogen-like state. A state with no unpaired electron is spin-restricted. Each method has its own state of each charge, which is the lowest that it found, except that one with a spread carrier has to be 0.7 eV lower to count, and one with a carrier trapped elsewhere 0.5 eV. Charges that weren't tried can be lower, as the film itself can trap further carriers. A bond is any contact within 0.45 Å of the covalent radii's sum that no third atom bridges at over 80°. Formation energies have the Fermi level at the method's own valence edge, and exchange atoms with α-Ga and hcp Zn. They leave out what the glass itself gained, where undoing the defect shows a gain. If the Ga held all the change, its formal valence would be the charge plus 2. An atom's spin or share is that in its Voronoi cell.", "charges_tried": ["+1", "0", "−1"], "site": "5 of 6", "place_angstrom": [3.67, 7.14, 3.21], "bonds_of_the_Zn_that_was_there_in_r2scan": "O at 1.95, O at 1.98, O at 2.03, O at 2.12, O at 2.20 Å", "the_host_cells_atoms_by_number_of_bonds_in_r2scan": {"O": {"3": 44, "4": 19}, "Sn": {"5": 6, "6": 15}, "Zn": {"3": 1, "4": 15, "5": 5}}, "structure_before_relaxing_made_from_the_r2scan_host": {"lattice_angstrom": [[10.829, -0.054, -0.116], [-0.051, 10.991, 0.168], [-0.115, 0.17, 10.831]], "positions_angstrom": {"O1": [5.59, 1.34, 6.99], "O2": [10.02, 7.13, 3.83], "O3": [5.53, 1.42, 10.45], "O4": [0.97, 8.15, 5.74], "O5": [3.1, 6.61, 8.19], "O6": [7.96, 2.64, 5.92], "O7": [8.58, 5.85, 9.74], "O8": [3.0, 1.12, 8.79], "O9": [9.78, 3.94, 2.46], "O10": [4.75, 8.95, 3.37], "O11": [2.29, 5.01, 5.63], "O12": [2.45, 0.02, 1.31], "O13": [3.14, 5.42, 10.56], "O14": [0.18, 4.65, 10.52], "O15": [4.3, 9.68, 7.27], "O16": [6.32, 9.38, 0.71], "O17": [3.99, 10.98, 5.03], "O18": [1.65, 11.0, 6.86], "O19": [8.86, 8.48, 10.56], "O20": [10.04, 9.82, 4.89], "O21": [0.06, 1.63, 1.02], "O22": [8.53, 11.06, 10.57], "O23": [6.7, 10.26, 5.08], "O24": [7.37, 0.75, 2.51], "O25": [5.36, 3.75, 1.13], "O26": [0.18, 2.15, 6.53], "O27": [10.34, 6.23, 1.42], "O28": [4.1, 4.98, 3.24], "O29": [10.47, 1.85, 9.08], "O30": [9.43, 8.11, 7.89], "O31": [7.02, 9.9, 8.58], "O32": [8.67, 6.55, 5.96], "O33": [-0.08, 9.27, 1.86], "O34": [9.08, 0.14, 7.23], "O35": [9.76, 4.13, 7.56], "O36": [1.73, 3.93, 8.41], "O37": [1.72, 7.09, 3.13], "O38": [7.68, 6.02, 1.39], "O39": [1.74, 1.89, 4.02], "O40": [0.34, 10.25, 9.75], "O41": [8.08, 3.14, 0.38], "O42": [8.03, 9.15, 2.89], "O43": [6.97, 3.7, 3.3], "O44": [9.81, 1.39, 3.95], "O45": [5.64, 7.29, 9.68], "O46": [4.26, 2.4, 3.42], "O47": [1.15, 7.55, 10.08], "O48": [1.65, 4.16, 2.46], "O49": [5.39, 4.43, 5.74], "O50": [2.81, 2.67, 11.07], "O51": [6.69, 6.54, 3.9], "O52": [7.55, 2.42, 8.59], "O53": [7.12, 5.17, 7.52], "O54": [5.1, 3.88, 8.73], "O55": [4.78, 6.73, 1.62], "O56": [3.26, 2.58, 6.41], "O57": [4.83, 0.5, 1.97], "O58": [1.57, 10.34, 3.98], "O59": [0.53, 6.11, 7.54], "O60": [10.59, 4.4, 4.78], "O61": [3.67, 9.74, 10.33], "O62": [3.77, 7.46, 5.21], "O63": [6.07, 7.85, 6.53], "Sn64": [9.12, 9.78, 8.98], "Sn65": [6.37, 3.23, 7.13], "Sn66": [3.69, 0.75, 10.75], "Sn67": [3.3, 4.15, 1.37], "Sn68": [0.3, 5.53, 3.24], "Sn69": [3.69, 3.75, 4.83], "Sn70": [9.11, 6.01, 7.84], "Sn71": [0.68, 4.13, 6.64], "Sn72": [3.1, 0.59, 3.19], "Sn73": [9.31, 4.73, 0.6], "Sn74": [6.05, 5.35, 2.4], "Sn75": [2.3, 6.93, 6.41], "Sn76": [0.51, 0.6, 5.14], "Sn77": [6.04, 2.21, 2.37], "Sn78": [6.69, 6.14, 5.83], "Sn79": [0.55, 8.67, 3.74], "Sn80": [3.68, 0.59, 6.79], "Sn81": [4.95, 9.14, 5.39], "Sn82": [1.51, 5.75, 9.39], "Sn83": [6.21, 10.0, 2.59], "Sn84": [9.23, 2.17, 7.5], "Zn85": [6.58, 10.94, 10.15], "Zn86": [8.8, 9.61, 1.2], "Zn87": [7.02, 11.01, 6.89], "Zn88": [3.4, 3.05, 8.45], "Zn89": [4.63, 5.74, 9.18], "Zn90": [8.48, 10.83, 4.2], "Zn91": [6.38, 3.17, 10.1], "Zn92": [0.3, 2.49, 2.72], "Zn93": [9.81, 8.19, 5.99], "Zn94": [5.59, 8.6, 8.3], "Zn95": [10.76, 7.73, 0.39], "Zn96": [8.34, 7.21, 2.96], "Zn97": [9.13, 1.87, 10.69], "Zn98": [0.98, 0.76, 8.34], "Zn99": [8.88, 3.23, 4.21], "Zn100": [0.57, 10.82, 0.89], "Zn101": [7.39, 7.23, 10.49], "Zn102": [1.99, 9.17, 9.72], "Zn103": [4.83, 8.13, 0.33], "Zn104": [0.9, 2.86, 10.41], "Ga105": [3.67, 7.14, 3.21]}}, "gap_in_hse06_ev": 2.44, "gap_in_r2scan_ev": 1.25, "levels": [{"charges": "+1/0", "above_valence_edge_in_hse06_ev": null, "below_conduction_edge_in_hse06_ev": null, "notes_on_hse06": ["Here there is no value, as a carrier is spread over the cell at charge 0."]}, {"charges": "0/−1", "above_valence_edge_in_hse06_ev": null, "below_conduction_edge_in_hse06_ev": null, "notes_on_hse06": ["Here there is no value, as a carrier is spread over the cell at charge 0 and −1."]}], "states_in_hse06": [{"charge": "+1", "unpaired_electrons": 0, "lowest_of_the_charges_tried_at_fermi_levels": "throughout the gap", "formation_energy_in_r2scan_ev": -2.52, "correction_included_in_hse06_ev": 0.09, "bonds_of_the_added_Ga": "O at 1.88, O at 1.89, O at 1.95, O at 2.00, O at 2.04 Å", "unpaired_electrons_tried_in_either_method": [0], "starts": {"HSE06": 1, "r²SCAN": 6}, "largest_force_ev_per_angstrom": 0.024, "relaxed_positions_of_atoms_that_moved_over_0.15_angstrom": {"O3": [5.61, 1.5, 10.66], "O24": [7.58, 0.64, 2.31], "O28": [4.11, 5.17, 3.31], "O41": [7.98, 3.04, 0.44], "O43": [6.92, 3.56, 3.19], "O46": [3.92, 2.68, 3.11], "O55": [4.8, 6.84, 1.72], "O57": [4.98, 0.62, 2.2], "Sn67": [3.31, 3.99, 1.44], "Sn77": [6.4, 2.17, 1.86], "Zn91": [6.41, 3.26, 9.94]}}, {"charge": "0", "unpaired_electrons": 1, "carriers": "some spread over the cell", "bonds_of_the_added_Ga": "O at 1.88, O at 1.89, O at 1.95, O at 2.00, O at 2.04 Å", "atoms_with_most_spin": [{"atom": "Sn69", "spin": 0.03, "from_the_added_atom_angstrom": 3.7, "bonds": "O at 2.01, O at 2.03, O at 2.05, O at 2.05, O at 2.07 Å"}], "unpaired_electrons_tried_in_either_method": [1], "starts": {"HSE06": 2, "r²SCAN": 11}, "largest_force_ev_per_angstrom": 0.018, "relaxed_positions_of_atoms_that_moved_over_0.15_angstrom": {"O3": [5.61, 1.49, 10.66], "O24": [7.59, 0.62, 2.31], "O28": [4.11, 5.18, 3.31], "O37": [1.85, 7.16, 3.08], "O41": [7.99, 3.03, 0.45], "O43": [6.92, 3.57, 3.19], "O46": [3.93, 2.68, 3.1], "O55": [4.8, 6.84, 1.71], "O57": [5.0, 0.6, 2.22], "Sn67": [3.32, 3.99, 1.44], "Sn77": [6.41, 2.16, 1.87], "Zn91": [6.41, 3.25, 9.95]}}, {"charge": "−1", "unpaired_electrons": 0, "carriers": "some spread over the cell", "bonds_of_the_added_Ga": "O at 1.88, O at 1.89, O at 1.95, O at 2.00, O at 2.03 Å", "other_minima": [{"uncorrected_energy_over_this_in_hse06_ev": 0.68, "unpaired_electrons": 2}], "unpaired_electrons_tried_in_either_method": [0, 2], "starts": {"HSE06": 2, "r²SCAN": 20}, "largest_force_ev_per_angstrom": 0.021, "relaxed_positions_of_atoms_that_moved_over_0.15_angstrom": {"O3": [5.6, 1.48, 10.65], "O24": [7.6, 0.61, 2.31], "O25": [5.38, 3.87, 1.04], "O28": [4.12, 5.18, 3.31], "O37": [1.85, 7.16, 3.08], "O41": [8.0, 3.03, 0.45], "O43": [6.93, 3.57, 3.2], "O46": [3.94, 2.67, 3.09], "O55": [4.8, 6.85, 1.71], "O57": [5.01, 0.59, 2.23], "Sn67": [3.32, 3.99, 1.43], "Sn77": [6.41, 2.16, 1.88], "Zn91": [6.4, 3.25, 9.97]}}]}